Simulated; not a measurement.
{"formula": "Ti2Co3Sn", "space_group": "P-3m1", "property": "orbital make-up of the electronic states", "method": {"name": "r²SCAN, with Löwdin's projections of the states", "program": "our DFT code", "known_error": "In our tests on 61 crystals, our DFT code and VASP agreed within 0.05 eV on a centre and 1 point on a share nine times in ten, but another choice of orbitals often changes a share by 10 to 60% of itself, and typically moves a centre by 0.1 eV, or by 0.3 for an early metal's d and 0.7 for a metal's p."}, "notes": ["Our DFT code projects the states on free atoms' orbitals, made orthogonal by Löwdin's method, and our own script averages over energy, so counts and shares are approximate.", "A shell's centre is the mean energy of the middle 80% of its filled states, over all its element's atoms, and its marks are the means around their 10% and 90% points. Its count includes its share of the bonds, so a formally empty shell has one too.", "Energies are from the Fermi level, and states are counted down to −12 eV, or −17 for Ti 3d, Sn 5s and Sn 5p. A shell may have gaps between its marks, so its centre is a mean and needn't be a level. Weight in a distant band can pull a mark far out, and the centre too.", "Densities of states are of both spins, and are converged to about 5%, except beside narrow peaks and in dips. Those at the Fermi level are averaged over about 0.1 eV, so beside a steep edge they take in its tail.", "The rest of the states lies in shells that aren't named, such as most elements' outer s, or in no orbital, as between the atoms. Most metals' empty p shells aren't projected on, so their neighbours' counts and shares take in part of that weight.", "These states are calculated without spin–orbit coupling, which would split Sn 5p.", "The remaining notes are on the crystal's structure and ground state.", "r²SCAN can give a metal moments that are too large, or that the real one lacks, and can choose the wrong order."], "values": {"filled_shells": {"Ti 3d": {"electrons_per_atom": 3.0, "centre_eV": -2.35, "lower_mark_eV": -4.5, "upper_mark_eV": -0.7}, "Co 3d": {"electrons_per_atom": 7.9, "centre_eV": -2.41, "lower_mark_eV": -3.9, "upper_mark_eV": -1.1}, "Sn 5s": {"electrons_per_atom": 1.4, "centre_eV": -8.99, "lower_mark_eV": -10.3, "upper_mark_eV": -4.6}, "Sn 5p": {"electrons_per_atom": 3.3, "centre_eV": -4.16, "lower_mark_eV": -6.2, "upper_mark_eV": -1.3}}, "states_at_the_fermi_level_per_eV_per_atom": 0.26, "mean_states_per_eV_per_atom_in_ranges_from_the_fermi_level": {"−1.5 to 0 eV": 0.78, "−0.3 to 0 eV": 0.29, "0 to 0.3 eV": 0.26, "0 to 1.5 eV": 1.04}, "shares_at_the_fermi_level_percent": {"Ti 3d": 58, "Co 3d": 22, "Sn 5p": 6, "the rest": 14}, "states_at_the_fermi_level_per_eV_per_atom_of_its_element": {"Ti 3d": 0.45, "Co 3d": 0.11, "Sn 5s": 0.005, "Sn 5p": 0.098}}, "structure": {"cell": {"a": 4.257, "c": 10.508}, "sites": [["Ti", "1a", 0, 0, 0], ["Ti", "1b", 0, 0, 0.5], ["Ti", "2d", "1/3", "2/3", 0.1681], ["Co", "2c", 0, 0, 0.2395], ["Co", "2d", "1/3", "2/3", 0.4184], ["Co", "2d", "1/3", "2/3", 0.9246], ["Sn", "2d", "1/3", "2/3", 0.6683]], "relaxed_in": "r²SCAN", "starting_structure": "a calculated one from the Alexandria database"}, "ground_state": {"method": "r²SCAN", "program": "our DFT code", "energy_above_hull_meV_per_atom": 0, "magnetic_order": "ferromagnetic"}, "notes_on_the_results": {"notes": ["Within 1.5 eV of the Fermi level the density of states, per eV and atom and averaged over about 0.1 eV, is highest (2.28) at +1.30 eV. Within 1.5 eV of the Fermi level it is lowest (0.18) at −0.40 eV."]}, "run_times": {"this_property": ["Our DFT code, r²SCAN single point with density of states (12 atoms, 400 k-points, 2,268-point k-mesh for the density of states, spin-polarised): 58 s on 16 vCPUs (AMD EPYC)."]}}